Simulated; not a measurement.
{"formula": "PbSiO3", "space_group": "P2/c", "property": "relaxed structure and formation energy", "method": {"name": "r²SCAN", "program": "dft", "known_error": "On oxides and halides in our tests, it missed measured formation enthalpies by 0.07 eV per atom and volumes by 1% on average. Its competing phases and elements may have used any of our builds. Put on one zero, their energies agreed within 0.13 meV per atom in nine of ten, but about one magnetic run in fifty ended in another state."}, "notes": ["A learned potential took the relaxation's first steps, and DFT finished it. No distortion of lower symmetry was looked for, except any that an order of spins or orbitals brings, so the crystal may be unstable against one.", "The values with spin–orbit coupling rest on a further run, with no atom moved. All the others leave it out. In our tests on four compounds of Pb, formation energies lay 0.12 eV per atom below measured enthalpies on average without the coupling, and 0.03 below with it.", "The hull is built from a list of measured and predicted phases of these elements, in the same method. Most of those were relaxed by a learned potential and then loosely by DFT, which in a few left the potential's cell as it was.", "Without spin–orbit coupling, which lowers free atoms of Tl, Pb, Bi and Po, the cohesive energy is too high.", "A label such as Pb1 counts that element's sites, in the structure's order.", "The formation energy is relative to fcc Pb, diamond Si and O₂ molecules.", "Our list of phases has no other structure of this formula, so none was compared.", "The gap in r²SCAN is typically 20 to 30% too narrow, by our tests.", "With spin–orbit coupling a gap in r²SCAN is usually too narrow, so it needn't be nearer the real one than the gap without."], "caution": "Some of these results are doubtful; see the notes after them.", "structure": {"cell": {"a": 11.251, "b": 7.059, "c": 13.023, "beta": 119.75}, "sites": [["Pb", "4g", 0.1284, 0.4395, 0.1747], ["Pb", "4g", 0.1998, 0.1942, 0.9002], ["Pb", "4g", 0.4365, 0.117, 0.3464], ["Si", "4g", 0.1382, 0.0943, 0.6079], ["Si", "4g", 0.2497, 0.3194, 0.4623], ["Si", "4g", 0.4634, 0.3729, 0.8456], ["O", "2a", 0, 0, 0], ["O", "2f", 0.5, 0.7268, 0.25], ["O", "4g", 0.1006, 0.2153, 0.695], ["O", "4g", 0.1412, 0.4552, 0.3567], ["O", "4g", 0.1839, 0.2611, 0.5456], ["O", "4g", 0.2465, 0.0734, 0.1688], ["O", "4g", 0.2832, 0.1313, 0.4114], ["O", "4g", 0.3629, 0.4482, 0.2887], ["O", "4g", 0.388, 0.4444, 0.5445], ["O", "4g", 0.4002, 0.209, 0.8912]], "relaxed_in": "r²SCAN", "before_relaxation": {"source": "a measured one from the Crystallography Open Database", "space_group": "P2/c", "cell": {"a": 11.23, "b": 7.08, "c": 12.951, "beta": 119.57}, "sites": [["Pb", "4g", 0.1292, 0.4333, 0.1739], ["Pb", "4g", 0.199, 0.1959, 0.9001], ["Pb", "4g", 0.4373, 0.1143, 0.3469], ["Si", "4g", 0.1378, 0.093, 0.6086], ["Si", "4g", 0.2494, 0.3176, 0.4616], ["Si", "4g", 0.4641, 0.3746, 0.8461], ["O", "2a", 0, 0, 0], ["O", "2f", 0.5, 0.7249, 0.25], ["O", "4g", 0.1005, 0.2065, 0.6964], ["O", "4g", 0.1399, 0.4503, 0.3538], ["O", "4g", 0.1842, 0.2542, 0.5424], ["O", "4g", 0.2501, 0.0735, 0.171], ["O", "4g", 0.289, 0.1272, 0.4159], ["O", "4g", 0.3626, 0.4442, 0.2868], ["O", "4g", 0.3838, 0.4403, 0.5419], ["O", "4g", 0.3999, 0.2125, 0.8929]]}}, "values": {"formation_energy_eV_per_atom": -2.371, "energy_above_hull_meV_per_atom": 0, "cohesive_energy_eV_per_atom": 5.57, "band_gap_eV": 3.5, "gap_is_direct": false, "least_direct_gap_eV": 3.55, "density_g_per_cm3": 6.29, "volume_Å3_per_atom": 14.97, "magnetic_order": "none", "formation_energy_with_spin_orbit_eV_per_atom": -2.309, "band_gap_with_spin_orbit_eV": 3.31, "least_direct_gap_with_spin_orbit_eV": 3.35, "dimensions_of_bonding": 3, "is_polar": false, "nearest_neighbours_Å": {"Si–O": 1.6, "Pb–O": 2.26}, "neighbours": {"Pb1": "6 O (3 at 2.30 to 2.49 and 3 at 2.86 to 2.95 Å) [2 more O at 3.46 to 3.49 Å]", "Pb2": "5 O (4 at 2.32 to 2.55 and 1 at 2.97 Å) [1 more O at 3.25 Å]", "Pb3": "4 O at 2.26 to 2.47 Å [PbO₄, all to one side, with angles of 73 to 153°]", "Si1, Si2 and Si3": "4 O at 1.60 to 1.65 Å [SiO₄ tetrahedron, angles 103 to 116°]", "O1": "2 Si at 1.63 Å (180° apart)", "O2 and O9": "2 Si at 1.64 to 1.65 Å (129 to 130° apart)", "O3": "1 Si at 1.63 Å and 3 Pb (1 at 2.33, 1 at 2.49 and 1 at 2.97 Å)", "O4": "1 Si at 1.62 Å and 3 Pb (1 at 2.30, 1 at 2.55 and 1 at 2.86 Å)", "O5": "2 Si at 1.64 and 1.65 Å (149° apart) and 1 Pb at 2.95 Å", "O6": "1 Si at 1.60 Å and 2 Pb at 2.26 and 2.92 Å", "O7, O8 and O10": "1 Si at 1.61 to 1.62 Å and 2 Pb at 2.27 to 2.47 Å"}, "shortest_distances_of_other_pairs_Å": {"Si–Si": 2.97, "Pb–Si": 3.4, "Pb–Pb": 3.45}, "lowest_mixture_of_other_formulas": [{"formula": "Pb3Si2O7", "space_group": "R-3c", "share_of_atoms": 0.8, "formation_energy_eV_per_atom": -2.186, "structure_is_from": "the Materials Project"}, {"formula": "SiO2", "space_group": "P3_221", "share_of_atoms": 0.2, "formation_energy_eV_per_atom": -3.021, "structure_is_from": "the Materials Project"}], "energy_above_that_mixture_meV_per_atom": -17}, "measured": ["Measured at an unlisted temperature: a = 11.230 Å, b = 7.080 Å, c = 12.951 Å and β = 119.57° (Boucher and Peacor, Zeitschrift für Kristallographie 126, 98, 1968; COD 9008141). The relaxed volume is 0.3% larger. In the measured cell, the relaxed fractional coordinates put every atom within 0.07 Å of its measured place.", "The measured melting point is 1037 K (quoted by Kracek, Geological Survey Bulletin 1144-D, 1963).", "The measured heat capacity is 18 J/(K·mol of atoms), at 298 K (quoted by the CRC Handbook of Chemistry and Physics, 2000).", "The measured standard entropy is 21.92 J/(K·mol of atoms), at 298 K (quoted by the CRC Handbook of Chemistry and Physics, 2000).", "Measured: density 6.49 g/cm³ (crystalline).", "Measured: density 6.49 g/cm³ (monoclinic, 293 K).", "Measured: formation enthalpy -273.83 kcal/mol (alamosite).", "Measured: formation enthalpy -273.83 kcal/mol, or -2.3749 eV/atom (alamosite).", "Measured: volume 14.79 Å³/atom (diffraction).", "Measured: volume 14.93 Å³/atom (diffraction)."], "notes_on_the_results": {"notes": ["Through its 6 O, Pb1 shares edges with 4 Pb and 1 Si, and corners with 5 Si. Through its 5 O, Pb2 shares edges with 4 Pb, and corners with 5 Si. Through its 4 O, Pb3 shares edges with 2 Pb, and corners with 4 Si. Through its 4 O, Si1 shares an edge with 1 Pb, and corners with 4 Pb and 2 Si (Si–O–Si 149 to 180°). Through its 4 O, Si2 shares corners with 6 Pb and 2 Si (Si–O–Si 129 to 149°). Through its 4 O, Si3 shares corners with 4 Pb and 2 Si (Si–O–Si 129 to 130°).", "The relaxed crystal is itself among the listed phases, one from the Materials Project, and the Materials Project or the COD lists a sample in its space group.", "No moments survive from a start with parallel spins.", "The band gap is indirect, from a point near k = (0.17, 0.5, 0.37) to the zone-boundary point k = (0, 0.5, 0). At their nearest, the two edges' k-points lie 0.28 Å⁻¹ apart. The least direct gap lies at the zone-boundary point k = (0, 0.5, 0). Here k is in the reciprocal axes of the conventional cell.", "Its band edges weren't searched for again with spin–orbit coupling, so its gap with that may be too wide."]}, "run_times": {"relaxation_and_ground_state": ["The learned potential PET-MAD, first guess at the structure, which DFT may not use (60 atoms): 14 s on 4 vCPUs (Intel Xeon).", "r²SCAN single point, 3 runs (60 atoms): from 8 s (9 k-points) to 38 s (12 k-points, spin-polarised) on 16 vCPUs (Intel Xeon), summing to 83 s.", "r²SCAN relaxation (60 atoms, 12 k-points, 6 steps): 63 s on 16 vCPUs (Intel Xeon).", "r²SCAN single point with band energies, 3 runs (60 atoms, 12 k-points): from 24 s (bands at 11 k-points) to 3.3 min (bands at 49 k-points) on 16 vCPUs, summing to 4.5 min.", "r²SCAN+SOC single point with band energies (60 atoms, 9 k-points, bands at 12 k-points): 3.1 min on 16 vCPUs (Intel Xeon).", "Together these used 2.7 vCPU-hours."]}}